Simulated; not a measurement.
{"formula": "BaAu2", "space_group": "P6/mmm", "property": "Seebeck coefficient against doping and temperature", "of": {"carriers": "electrons"}, "method": {"name": "Boltzmann equation at a constant relaxation time, on r²SCAN's bands with spin–orbit coupling", "program": "The DFT code and BoltzTraP2 26.3.1", "known_error": "In our tests on six undoped semimetals at 300 K, it had the wrong sign in four, and missed the measured coefficients by 9 to 177 μV/K. In later tests with the DFT code on ScAs and WSi₂, whose bands overlap by over 1 eV, it had the right signs, and missed their small coefficients by up to 7 μV/K. Our only test on a doped crystal whose bands overlap by over 0.1 eV in r²SCAN was Cu₃SbSe₄, which is really a semiconductor, and there it missed measured coefficients by up to 340 μV/K."}, "notes": ["Each mass is that of one parabolic band with as many electrons and the same conductivity or Seebeck coefficient. Those are of the electrons alone, and count the undoped crystal's own among them.", "The values without an axis are for grains of all orientations side by side.", "While one sign of carrier conducts, the coefficient depends on how the relaxation time changes with energy, and not on its length. The second set of values has scattering in proportion to the density of states, which in doped crystals missed measurements by more, nearly always falling short, and sometimes had the wrong sign. Among undoped semimetals it had the measured sign in CoSi, NbP, NbAs, TaAs and ScAs, but on r²SCAN's bands not in Fe₂VAl.", "Doping only moves the Fermi level in the static crystal's bands, which is crude at 10²¹ per cm³. Phonon drag and polarons are left out, and whether the crystal can be so doped or so heated isn't calculated."], "caution": "Some of these results are doubtful; see the notes after them.", "values": {"net_doping_per_cm3": [1e+18, 1e+19, 1e+20, 1e+21], "seebeck_coefficient_microvolt_per_K": {"300 K": [-7, -7, -7, -6], "600 K": [-13, -13, -13, -12], "900 K": [-17, -17, -17, -16]}, "seebeck_coefficient_with_scattering_by_density_of_states_microvolt_per_K": {"300 K": [9, 9, 9, 11], "600 K": [16, 16, 16, 21], "900 K": [19, 20, 20, 26]}, "seebeck_coefficient_by_axis_microvolt_per_K": {"a": {"300 K": [-6, -6, -6, -6], "600 K": [-12, -12, -12, -11], "900 K": [-16, -16, -16, -15]}, "c": {"300 K": [-8, -8, -8, -8], "600 K": [-15, -15, -15, -15], "900 K": [-20, -20, -20, -21]}}, "conductivity_over_relaxation_time_1e18_per_ohm_m_s": {"300 K": [350, 350, 350, 370], "600 K": [340, 340, 350, 370], "900 K": [340, 340, 340, 370]}, "conductivity_over_relaxation_time_by_axis_1e18_per_ohm_m_s": {"a": {"300 K": [420, 420, 420, 450], "600 K": [410, 420, 420, 440], "900 K": [410, 410, 410, 440]}, "c": {"300 K": [200, 200, 210, 220], "600 K": [200, 200, 210, 220], "900 K": [200, 200, 210, 220]}}, "undoped_seebeck_coefficient_microvolt_per_K": {"300 K": -7, "600 K": -13, "900 K": -17}, "undoped_seebeck_coefficient_with_scattering_by_density_of_states_microvolt_per_K": {"300 K": 9, "600 K": 16, "900 K": 19}, "undoped_seebeck_coefficient_by_axis_microvolt_per_K": {"a": {"300 K": -6, "600 K": -12, "900 K": -16}, "c": {"300 K": -8, "600 K": -15, "900 K": -20}}, "undoped_conductivity_over_relaxation_time_1e18_per_ohm_m_s": {"300 K": 350, "600 K": 340, "900 K": 340}, "undoped_conductivity_over_relaxation_time_by_axis_1e18_per_ohm_m_s": {"a": {"300 K": 420, "600 K": 410, "900 K": 410}, "c": {"300 K": 200, "600 K": 200, "900 K": 200}}, "undoped_carriers_of_each_sign_per_cm3": {"300 K": 1.9e+21, "600 K": 2e+21, "900 K": 2e+21}, "fermi_level_above_the_conduction_band_bottom_eV": {"300 K": [0.97, 0.97, 0.98, 1.06], "600 K": [0.97, 0.97, 0.98, 1.05], "900 K": [0.95, 0.96, 0.96, 1.04]}, "conductivity_mass_in_electron_masses": {"300 K": [0.26, 0.26, 0.27, 0.3], "600 K": [0.27, 0.27, 0.27, 0.31], "900 K": [0.29, 0.29, 0.29, 0.33]}, "seebeck_mass_in_electron_masses": {"300 K": [0.82, 0.82, 0.83, 0.88], "600 K": [0.83, 0.83, 0.83, 0.85], "900 K": [0.84, 0.84, 0.85, 0.85]}, "highest_power_factor_over_relaxation_time_1e10_W_per_m_K2_s": {"300 K": 1.7, "600 K": 5.5, "900 K": 10}, "doping_at_that_power_factor_per_cm3": {"300 K": 4e+20, "600 K": 4e+20, "900 K": 4e+20}, "seebeck_coefficient_at_that_power_factor_microvolt_per_K": {"300 K": -7, "600 K": -12, "900 K": -17}, "overlap_of_these_bands_eV": 2.27}, "structure": {"cell": {"a": 4.841, "c": 4.196}, "sites": [["Ba", "1a", 0, 0, 0], ["Au", "2d", "1/3", "2/3", 0.5]], "relaxed_in": "r²SCAN", "starting_structure": "a measured one from the Crystallography Open Database"}, "ground_state": {"method": "r²SCAN", "program": "dft", "energy_above_hull_meV_per_atom": 0, "magnetic_order": "none"}, "notes_on_the_results": {"notes": ["The undoped crystal's own electrons and holes change the coefficient by 10 μV/K or more up to 10²¹ per cm³ at 300 K, up to 10²¹ at 600 K and up to 10²¹ at 900 K, and the second set's often at heavier doping and lower temperature too. Those values hang on the overlap, and on giving electrons and holes the same relaxation time. r²SCAN can close a real gap. HSE06 gives these bands no gap.", "The bands have an overlap of 2.27 eV, against an overlap of 2.23 eV without spin–orbit coupling. A narrow gap or an overlap can change much with the method, and these results with it.", "Within 0.3 eV of their bottom, the conduction bands have minima at K (2 valleys). Valleys with a barrier of under 15 meV between them count as one.", "BoltzTraP2 interpolated the bands from 809 k-points that symmetry leaves distinct, and misses further points in and around the overlap by about 3 meV.", "If the real crystal has a gap, even HSE06 may leave it too narrow or closed, since the structure was relaxed without one, which can move the bonds that set it.", "The undoped values hang on the overlap, and the coefficient above all on the assumption that electrons and holes have the same relaxation time. At 300, 600 and 900 K the two sets disagree even in its sign, so the bands alone don't settle it.", "The highest power factor is sought among the dopings of 10¹⁷ to 10²¹ per cm³ that give the coefficient the carriers' own sign, and leave the Fermi level within 0.5 eV of the overlap. At 300, 600 and 900 K its coefficient is under 100 μV/K in size, so the carriers' own conduction of heat would leave a poor thermoelectric."]}, "run_times": {"this_property": ["r²SCAN+SOC single point with band energies (3 atoms, 810 k-points, bands at 50 k-points): 22 s on 4 vCPUs (AMD EPYC).", "r²SCAN+SOC single point with band energies, 3 runs (3 atoms, 810 k-points): from 15 s (bands at 257 k-points) to 19 s (bands at 279 k-points) on 16 vCPUs (AMD EPYC), summing to 50 s.", "BoltzTraP2, band interpolation and Boltzmann transport (3 atoms, 4 bands, 809 irreducible k-points): 61 s on 4 vCPUs (AMD EPYC).", "BoltzTraP2, band interpolation and search for valleys (3 atoms, 4 bands, 809 irreducible k-points): 56 s on 4 vCPUs (AMD EPYC).", "Together these used 23 vCPU-minutes."]}}